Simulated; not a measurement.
{"formula": "La5CoSn2", "space_group": "Pbam", "property": "magnetic moments under pressure", "method": {"name": "r²SCAN, from cells of slightly less and more volume with the shape and atoms relaxed, at 0 K", "program": "dft", "known_error": "In our tests of r²SCAN on three strongly magnetic metals, the net moment's fall with pressure was within 12% of the measured one in two of them, but three times too small in YFe₂, and in 29 crystals whose d ln m/d ln V was 1 or more, another meta-GGA found no magnetic order in half, and typically differed by a factor of two in the rest."}, "notes": ["The values leave out spin–orbit coupling.", "The remaining notes are on the crystal's structure and ground state.", "r²SCAN can give a metal moments that are too large, or that the real one lacks, and can choose the wrong order."], "caution": "Some of these results are doubtful; see the notes after them.", "values": {"log_moment_slope_with_log_volume": 4.6, "hydrostatic_bulk_modulus_GPa": 45.3}, "structure": {"cell": {"a": 8.409, "b": 12.485, "c": 4.838}, "sites": [["La", "2a", 0, 0, 0], ["La", "4g", 0.1163, 0.3116, 0], ["La", "4h", 0.194, 0.5661, 0.5], ["Co", "2c", 0, 0.5, 0], ["Sn", "4h", 0.089, 0.8287, 0.5]], "relaxed_in": "r²SCAN", "starting_structure": "a guess, made by putting other elements into another crystal's structure, and relaxing or resizing it with learned potentials"}, "ground_state": {"method": "r²SCAN", "program": "dft", "energy_above_hull_meV_per_atom": 0, "magnetic_order": "antiferromagnetic"}, "notes_on_the_results": {"notes": ["Those differ slightly, which adds to the error of any difference between the runs, and can by itself fail a check.", "With 2% less and more volume (steps of 0.02 in ln V), and the shape and atoms relaxed, in the same magnetic order, the pressure changes by +0.94 and −0.88 GPa, which is a bulk modulus of 45.3 GPa. Each 1% of volume changes a by 0.51%, b by 0.25% and c by 0.24%.", "The integral of the spin density's size, which is 0.25 μB per atom, changes by −9.90% when squeezed and by +8.51% when stretched, so d ln m/d ln V is 4.60.", "Its elastic constants didn't settle whether the structure is mechanically stable, and these results are for it with its symmetry kept."]}, "run_times": {"this_property": ["r²SCAN relaxation in a fixed cell, 6 runs (32 atoms, 80 k-points, spin-polarised): from 45 min (4 steps) to 1.9 h (6 steps) on 16 vCPUs (Intel Xeon), summing to 6.7 h.", "r²SCAN relaxation in a fixed cell, 3 runs (32 atoms, 80 k-points, spin-polarised): from 7.1 min (5 steps) to 8.1 min (4 steps) on 16 vCPUs, summing to 22 min.", "Together these used 114 vCPU-hours."]}}